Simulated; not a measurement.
{"material": "amorphous Ga₀.₆Lu₀.₄O₁.₅ on 4H-SiC", "family": "amorphous insulators on GaN and silicon carbide", "design": {"channel": "4H-SiC", "host": "Ga", "guest": "Lu", "share": 0.4, "nitrogen": 0}, "what": "one periodic stack of amorphous Ga₀.₆Lu₀.₄O₁.₅ and 4H-SiC(0001), with two interfaces", "formula": "Ga25Lu17C120H24O75Si120", "method": "Quenched from the melt with the learned potential PET-MAD, and partly relaxed in r²SCAN with the channel's inner planes held. The barriers use this stack's line-up, HSE06 edges for the channel, and dielectric-dependent PBE0 edges for the vibrating glass. The channel is two mirrored halves, whose backs are capped with hydrogen and face each other across a gap.", "check_against_measurements": {"summary": "Barriers for holes were compared with 18 photoemission values from three groups, mostly of simple oxides on GaN. A change of insulator within one group's values was 0.63 eV off, against 1.03 eV for predicting no change, but among the metal oxides alone it was hardly better than predicting no change. Barriers for electrons failed the same check (1.6 eV off, no better than no change), and oxynitrides, the interface's own dipole and the other properties are unchecked.", "properties": {"barrier for holes": {"bar": "missed, with an error in a change of 0.63 eV, where 0.5 was allowed and predicting no change gives 1.03", "least_change_taken_as_resolved": "0.65 eV"}}, "failed": {"barrier for electrons": "an error in a change of 1.63 eV, against a bar of 0.50 and 1.60 for predicting no change"}}, "known_limit": "Against 12 measured cases on GaN and SiC, ten of this method's conduction edges were within about 0.8 eV, as often high as low. MgO's was about 3 eV too low, and that of an oxide of Al and Ti 1.5 eV too high. So a change in the barrier for electrons between insulators was no better than predicting none.", "caveats": ["By our own rule, a cell is partly crystallised if its cations' strongest Bragg peak is over half a perfect crystal's. Glassy ones have 0.15 to 0.4 of it, and some lie between.", "The hybrid's gaps of these glasses can miss those of real films by about 2 eV either way. Silica's is 9.9 eV against a measured 8.9 (Afanas'ev and Stesmans, 2000), and MgO's barriers on GaN are 2.3 eV for holes and 0.1 for electrons, against a measured 1.2 and 2.8 (Supardan and colleagues, 2019)."], "quench_ps": 13.8, "partly_crystallised": false, "strongest_bragg_peak_of_the_cations": 0.329, "barriers_ev": {"electrons": -0.412, "holes": 2.372}, "r2scan_gap_at_one_k_point_ev": 2.085, "largest_force_left_ev_angstrom": 0.064, "structure_from_learned_potential": {"lattice_angstrom": [[9.228, 5.328, 0.0], [-9.228, 5.328, 0.0], [0.0, 0.0, 45.295]], "sites_fractional": [["Si", 0.997, 0.5007, 0.6047], ["Si", 0.1683, 0.835, 0.6066], ["Si", 0.0016, 0.0035, 0.6036], ["Si", 0.1653, 0.3371, 0.6051], ["Si", 0.333, 0.6684, 0.6075], ["Si", 0.3322, 0.1716, 0.6043], ["Si", 0.5003, 0.5026, 0.6059], ["Si", 0.6626, 0.8367, 0.6054], ["Si", 0.4975, 0.0014, 0.6052], ["Si", 0.6625, 0.337, 0.6042], ["Si", 0.835, 0.671, 0.6057], ["Si", 0.8304, 0.1695, 0.6047], ["C", 0.166, 0.6677, 0.5923], ["C", 0.332, 0.0024, 0.592], ["C", 0.1663, 0.1705, 0.5905], ["C", 0.3332, 0.5031, 0.5919], ["C", 0.4971, 0.8351, 0.5914], ["C", 0.4981, 0.336, 0.5907], ["C", 0.6674, 0.671, 0.592], ["C", 0.832, 0.0023, 0.5916], ["C", 0.6637, 0.1686, 0.5912], ["C", 0.8314, 0.5027, 0.5911], ["C", 0.0024, 0.836, 0.5915], ["C", 0.9976, 0.3348, 0.5912], ["Si", 0.1668, 0.6668, 0.5501], ["Si", 0.3329, 0.0, 0.5497], ["Si", 0.1668, 0.1675, 0.5491], ["Si", 0.3334, 0.5009, 0.55], ["Si", 0.4992, 0.8332, 0.5497], ["Si", 0.4996, 0.3339, 0.5492], ["Si", 0.6667, 0.6674, 0.5499], ["Si", 0.8328, 0.0003, 0.5495], ["Si", 0.6659, 0.1668, 0.5494], ["Si", 0.833, 0.5006, 0.5494], ["Si", 0.0007, 0.8334, 0.5496], ["Si", 0.9996, 0.3336, 0.5495], ["C", 0.1667, 0.5, 0.5357], ["C", 0.3333, 0.8333, 0.5357], ["C", 0.1667, 1.0, 0.5357], ["C", 0.3333, 0.3333, 0.5357], ["C", 0.5, 0.6667, 0.5357], ["C", 0.5, 0.1667, 0.5357], ["C", 0.6667, 0.5, 0.5357], ["C", 0.8333, 0.8333, 0.5357], ["C", 0.6667, 1.0, 0.5357], ["C", 0.8333, 0.3333, 0.5357], ["C", 0.0, 0.6667, 0.5357], ["C", 0.0, 0.1667, 0.5357], ["Si", 0.1667, 0.5, 0.4938], ["Si", 0.3333, 0.8333, 0.4938], ["Si", 0.1667, 1.0, 0.4938], ["Si", 0.3333, 0.3333, 0.4938], ["Si", 0.5, 0.6667, 0.4938], ["Si", 0.5, 0.1667, 0.4938], ["Si", 0.6667, 0.5, 0.4938], ["Si", 0.8333, 0.8333, 0.4938], ["Si", 0.6667, 1.0, 0.4938], ["Si", 0.8333, 0.3333, 0.4938], ["Si", 0.0, 0.6667, 0.4938], ["Si", 0.0, 0.1667, 0.4938], ["C", 0.1667, 0.6667, 0.4799], ["C", 0.3333, 0.0, 0.4799], ["C", 0.1667, 0.1667, 0.4799], ["C", 0.3333, 0.5, 0.4799], ["C", 0.5, 0.8333, 0.4799], ["C", 0.5, 0.3333, 0.4799], ["C", 0.6667, 0.6667, 0.4799], ["C", 0.8333, 0.0, 0.4799], ["C", 0.6667, 0.1667, 0.4799], ["C", 0.8333, 0.5, 0.4799], ["C", 0.0, 0.8333, 0.4799], ["C", 0.0, 0.3333, 0.4799], ["Si", 0.1667, 0.6667, 0.4382], ["Si", 0.3333, 0.0, 0.4382], ["Si", 0.1667, 0.1667, 0.4382], ["Si", 0.3333, 0.5, 0.4382], ["Si", 0.5, 0.8333, 0.4382], ["Si", 0.5, 0.3333, 0.4382], ["Si", 0.6667, 0.6667, 0.4382], ["Si", 0.8333, 0.0, 0.4382], ["Si", 0.6667, 0.1667, 0.4382], ["Si", 0.8333, 0.5, 0.4382], ["Si", 0.0, 0.8333, 0.4382], ["Si", 0.0, 0.3333, 0.4382], ["C", 1.0, 0.5, 0.4245], ["C", 0.1667, 0.8333, 0.4245], ["C", 0.0, 0.0, 0.4245], ["C", 0.1667, 0.3333, 0.4245], ["C", 0.3333, 0.6667, 0.4245], ["C", 0.3333, 0.1667, 0.4245], ["C", 0.5, 0.5, 0.4245], ["C", 0.6667, 0.8333, 0.4245], ["C", 0.5, 1.0, 0.4245], ["C", 0.6667, 0.3333, 0.4245], ["C", 0.8333, 0.6667, 0.4245], ["C", 0.8333, 0.1667, 0.4245], ["Si", 1.0, 0.5, 0.3827], ["Si", 0.1667, 0.8333, 0.3827], ["Si", 0.0, 0.0, 0.3827], ["Si", 0.1667, 0.3333, 0.3827], ["Si", 0.3333, 0.6667, 0.3827], ["Si", 0.3333, 0.1667, 0.3827], ["Si", 0.5, 0.5, 0.3827], ["Si", 0.6667, 0.8333, 0.3827], ["Si", 0.5, 1.0, 0.3827], ["Si", 0.6667, 0.3333, 0.3827], ["Si", 0.8333, 0.6667, 0.3827], ["Si", 0.8333, 0.1667, 0.3827], ["C", 0.1667, 0.6667, 0.3687], ["C", 0.3333, 0.0, 0.3687], ["C", 0.1667, 0.1667, 0.3687], ["C", 0.3333, 0.5, 0.3687], ["C", 0.5, 0.8333, 0.3687], ["C", 0.5, 0.3333, 0.3687], ["C", 0.6667, 0.6667, 0.3687], ["C", 0.8333, 0.0, 0.3687], ["C", 0.6667, 0.1667, 0.3687], ["C", 0.8333, 0.5, 0.3687], ["C", 0.0, 0.8333, 0.3687], ["C", 0.0, 0.3333, 0.3687], ["H", 0.1667, 0.6667, 0.3451], ["H", 0.3333, 0.0, 0.3451], ["H", 0.1667, 0.1667, 0.3451], ["H", 0.3333, 0.5, 0.3451], ["H", 0.5, 0.8333, 0.3451], ["H", 0.5, 0.3333, 0.3451], ["H", 0.6667, 0.6667, 0.3451], ["H", 0.8333, 0.0, 0.3451], ["H", 0.6667, 0.1667, 0.3451], ["H", 0.8333, 0.5, 0.3451], ["H", 0.0, 0.8333, 0.3451], ["H", 0.0, 0.3333, 0.3451], ["Si", 0.0011, 0.4977, 0.9996], ["Si", 0.1646, 0.8321, 0.9997], ["Si", 0.006, 0.0036, 0.9992], ["Si", 0.1672, 0.3338, 0.0015], ["Si", 0.3338, 0.6695, 0.0022], ["Si", 0.3361, 0.1681, 0.0014], ["Si", 0.5025, 0.5005, 0.0018], ["Si", 0.668, 0.8296, 0.9975], ["Si", 0.5002, 0.0004, 0.9998], ["Si", 0.6683, 0.3346, 0.0001], ["Si", 0.8336, 0.6707, 0.9993], ["Si", 0.8311, 0.1653, 0.998], ["C", 0.165, 0.6659, 0.0143], ["C", 0.3332, 0.999, 0.0137], ["C", 0.1702, 0.1692, 0.0147], ["C", 0.3342, 0.5015, 0.0144], ["C", 0.5038, 0.8357, 0.0135], ["C", 0.5028, 0.3336, 0.0146], ["C", 0.6679, 0.6675, 0.0143], ["C", 0.8339, 0.9995, 0.0118], ["C", 0.6666, 0.1668, 0.0132], ["C", 0.835, 0.5019, 0.013], ["C", 0.0006, 0.8345, 0.0135], ["C", 0.9985, 0.3307, 0.0137], ["Si", 0.1658, 0.6664, 0.0558], ["Si", 0.3332, 0.9996, 0.0556], ["Si", 0.1669, 0.1668, 0.056], ["Si", 0.3334, 0.5002, 0.056], ["Si", 0.5014, 0.8343, 0.0554], ["Si", 0.5008, 0.3333, 0.056], ["Si", 0.6674, 0.6675, 0.0556], ["Si", 0.8331, 0.9998, 0.0545], ["Si", 0.6667, 0.1665, 0.0553], ["Si", 0.8337, 0.5006, 0.0552], ["Si", 0.9999, 0.8335, 0.0553], ["Si", 0.9992, 0.3324, 0.0555], ["C", 0.1667, 0.5, 0.0694], ["C", 0.3333, 0.8333, 0.0694], ["C", 0.1667, 1.0, 0.0694], ["C", 0.3333, 0.3333, 0.0694], ["C", 0.5, 0.6667, 0.0694], ["C", 0.5, 0.1667, 0.0694], ["C", 0.6667, 0.5, 0.0694], ["C", 0.8333, 0.8333, 0.0694], ["C", 0.6667, 1.0, 0.0694], ["C", 0.8333, 0.3333, 0.0694], ["C", 0.0, 0.6667, 0.0694], ["C", 0.0, 0.1667, 0.0694], ["Si", 0.1667, 0.5, 0.1112], ["Si", 0.3333, 0.8333, 0.1112], ["Si", 0.1667, 1.0, 0.1112], ["Si", 0.3333, 0.3333, 0.1112], ["Si", 0.5, 0.6667, 0.1112], ["Si", 0.5, 0.1667, 0.1112], ["Si", 0.6667, 0.5, 0.1112], ["Si", 0.8333, 0.8333, 0.1112], ["Si", 0.6667, 1.0, 0.1112], ["Si", 0.8333, 0.3333, 0.1112], ["Si", 0.0, 0.6667, 0.1112], ["Si", 0.0, 0.1667, 0.1112], ["C", 0.1667, 0.6667, 0.1251], ["C", 0.3333, 0.0, 0.1251], ["C", 0.1667, 0.1667, 0.1251], ["C", 0.3333, 0.5, 0.1251], ["C", 0.5, 0.8333, 0.1251], ["C", 0.5, 0.3333, 0.1251], ["C", 0.6667, 0.6667, 0.1251], ["C", 0.8333, 0.0, 0.1251], ["C", 0.6667, 0.1667, 0.1251], ["C", 0.8333, 0.5, 0.1251], ["C", 0.0, 0.8333, 0.1251], ["C", 0.0, 0.3333, 0.1251], ["Si", 0.1667, 0.6667, 0.1668], ["Si", 0.3333, 0.0, 0.1668], ["Si", 0.1667, 0.1667, 0.1668], ["Si", 0.3333, 0.5, 0.1668], ["Si", 0.5, 0.8333, 0.1668], ["Si", 0.5, 0.3333, 0.1668], ["Si", 0.6667, 0.6667, 0.1668], ["Si", 0.8333, 0.0, 0.1668], ["Si", 0.6667, 0.1667, 0.1668], ["Si", 0.8333, 0.5, 0.1668], ["Si", 0.0, 0.8333, 0.1668], ["Si", 0.0, 0.3333, 0.1668], ["C", 1.0, 0.5, 0.1805], ["C", 0.1667, 0.8333, 0.1805], ["C", 0.0, 0.0, 0.1805], ["C", 0.1667, 0.3333, 0.1805], ["C", 0.3333, 0.6667, 0.1805], ["C", 0.3333, 0.1667, 0.1805], ["C", 0.5, 0.5, 0.1805], ["C", 0.6667, 0.8333, 0.1805], ["C", 0.5, 1.0, 0.1805], ["C", 0.6667, 0.3333, 0.1805], ["C", 0.8333, 0.6667, 0.1805], ["C", 0.8333, 0.1667, 0.1805], ["Si", 1.0, 0.5, 0.2224], ["Si", 0.1667, 0.8333, 0.2224], ["Si", 0.0, 0.0, 0.2224], ["Si", 0.1667, 0.3333, 0.2224], ["Si", 0.3333, 0.6667, 0.2224], ["Si", 0.3333, 0.1667, 0.2224], ["Si", 0.5, 0.5, 0.2224], ["Si", 0.6667, 0.8333, 0.2224], ["Si", 0.5, 1.0, 0.2224], ["Si", 0.6667, 0.3333, 0.2224], ["Si", 0.8333, 0.6667, 0.2224], ["Si", 0.8333, 0.1667, 0.2224], ["C", 0.1667, 0.6667, 0.2363], ["C", 0.3333, 0.0, 0.2363], ["C", 0.1667, 0.1667, 0.2363], ["C", 0.3333, 0.5, 0.2363], ["C", 0.5, 0.8333, 0.2363], ["C", 0.5, 0.3333, 0.2363], ["C", 0.6667, 0.6667, 0.2363], ["C", 0.8333, 0.0, 0.2363], ["C", 0.6667, 0.1667, 0.2363], ["C", 0.8333, 0.5, 0.2363], ["C", 0.0, 0.8333, 0.2363], ["C", 0.0, 0.3333, 0.2363], ["H", 0.1667, 0.6667, 0.2599], ["H", 0.3333, 0.0, 0.2599], ["H", 0.1667, 0.1667, 0.2599], ["H", 0.3333, 0.5, 0.2599], ["H", 0.5, 0.8333, 0.2599], ["H", 0.5, 0.3333, 0.2599], ["H", 0.6667, 0.6667, 0.2599], ["H", 0.8333, 0.0, 0.2599], ["H", 0.6667, 0.1667, 0.2599], ["H", 0.8333, 0.5, 0.2599], ["H", 0.0, 0.8333, 0.2599], ["H", 0.0, 0.3333, 0.2599], ["O", 0.5898, 0.7816, 0.7458], ["O", 0.1272, 0.1278, 0.6971], ["O", 0.8168, 0.8753, 0.8059], ["Lu", 0.4331, 0.5959, 0.7699], ["Ga", 0.1412, 0.8887, 0.8339], ["Lu", 0.1188, 0.3468, 0.8351], ["O", 0.8487, 0.3769, 0.7552], ["O", 0.5636, 0.5031, 0.7816], ["Ga", 0.8131, 0.3345, 0.66], ["O", 0.9797, 0.4905, 0.641], ["O", 0.0029, 0.6525, 0.897], ["O", 0.5259, 0.6633, 0.9074], ["Ga", 0.5077, 0.8054, 0.8862], ["Ga", 0.9716, 0.7998, 0.8839], ["O", 0.668, 0.5057, 0.8524], ["O", 0.3326, 0.6775, 0.9661], ["O", 0.095, 0.6309, 0.7658], ["Lu", 0.734, 0.6428, 0.8134], ["O", 0.835, 0.3432, 0.9085], ["O", 0.3446, 0.181, 0.9647], ["O", 0.6657, 0.5246, 0.9185], ["O", 0.6626, 0.9921, 0.9012], ["O", 0.5085, 0.5022, 0.6415], ["O", 0.6613, 0.8105, 0.9617], ["Ga", 0.2311, 0.7149, 0.736], ["O", 0.9041, 0.9848, 0.7442], ["O", 0.5231, 0.2403, 0.9078], ["Ga", 0.3246, 0.71, 0.8199], ["Ga", 0.5468, 0.9196, 0.7328], ["Ga", 0.8712, 0.1109, 0.7239], ["O", 0.6578, 0.3397, 0.6407], ["O", 0.0114, 0.012, 0.64], ["O", 0.6616, 0.1905, 0.686], ["Lu", 0.6437, 0.1508, 0.9272], ["O", 0.17, 0.3347, 0.9647], ["O", 0.8205, 0.1721, 0.9619], ["Ga", 0.6531, 0.0169, 0.667], ["Ga", 0.1632, 0.1777, 0.6577], ["Ga", 0.1336, 0.1428, 0.8771], ["O", 0.2755, 0.3067, 0.8588], ["O", 0.6635, 0.3349, 0.9631], ["O", 0.0333, 0.0202, 0.9641], ["Ga", 0.3259, 0.832, 0.9469], ["Lu", 0.6913, 0.2214, 0.7883], ["Ga", 0.1842, 0.1767, 0.9448], ["O", 0.3397, 0.8009, 0.9084], ["O", 0.8445, 0.84, 0.9027], ["O", 0.1701, 0.9881, 0.7518], ["O", 0.8305, 0.6759, 0.9631], ["O", 0.0629, 0.4936, 0.855], ["O", 0.3781, 0.8849, 0.7535], ["O", 0.9715, 0.8191, 0.701], ["O", 0.3332, 0.0443, 0.6915], ["Lu", 0.8336, 0.8501, 0.6684], ["Lu", 0.8621, 0.4884, 0.8574], ["O", 0.8196, 0.4496, 0.8095], ["O", 0.7971, 0.0133, 0.69], ["Ga", 0.9049, 0.554, 0.7742], ["O", 0.182, 0.0304, 0.8079], ["O", 0.6836, 0.0816, 0.8181], ["O", 0.7018, 0.1097, 0.742], ["O", 0.8532, 0.6863, 0.6417], ["Lu", 0.0121, 0.0383, 0.7847], ["Lu", 0.3534, 0.5322, 0.9362], ["O", 0.8144, 0.173, 0.6413], ["Ga", 0.3023, 0.9886, 0.7788], ["Lu", 0.0842, 0.4172, 0.7642], ["Lu", 0.7768, 0.7626, 0.7353], ["Ga", 0.338, 0.8889, 0.6716], ["O", 0.0191, 0.2393, 0.7948], ["O", 0.8514, 0.6862, 0.7713], ["O", 0.4945, 0.8762, 0.6925], ["O", 0.6672, 0.6865, 0.6945], ["Lu", 0.4864, 0.2749, 0.6775], ["Lu", 0.4621, 0.6131, 0.674], ["Lu", 0.9951, 0.3105, 0.9311], ["O", 0.3266, 0.1807, 0.6408], ["O", 0.2696, 0.8486, 0.8135], ["O", 0.064, 0.1586, 0.9133], ["Ga", 0.5091, 0.3437, 0.9417], ["O", 0.0355, 0.2909, 0.7248], ["O", 0.4912, 0.9957, 0.9628], ["O", 0.342, 0.6748, 0.6434], ["O", 0.3644, 0.3909, 0.6911], ["O", 0.1692, 0.8268, 0.9636], ["O", 0.1406, 0.9687, 0.8724], ["O", 0.1711, 0.4934, 0.9115], ["O", 0.1576, 0.3286, 0.6411], ["Ga", 0.4731, 0.329, 0.7598], ["O", 0.1935, 0.75, 0.6989], ["O", 0.3014, 0.3341, 0.7549], ["O", 0.6592, 0.848, 0.6419], ["O", 0.4947, 0.9996, 0.6421], ["O", 0.1766, 0.8299, 0.6433], ["Ga", 0.6995, 0.7104, 0.9323], ["O", 0.5723, 0.333, 0.7254], ["Lu", 0.8623, 0.5289, 0.935], ["Ga", 0.8077, 0.9765, 0.8808], ["Ga", 0.1802, 0.6282, 0.8857], ["O", 0.9623, 0.1149, 0.859], ["O", 0.2411, 0.524, 0.8026], ["Ga", 0.2182, 0.3089, 0.7177], ["Lu", 0.4942, 0.4013, 0.8819], ["O", 0.5031, 0.756, 0.8047], ["O", 0.8629, 0.4524, 0.6943], ["O", 0.346, 0.3356, 0.921], ["O", 0.997, 0.485, 0.9635], ["O", 0.6579, 0.8384, 0.8573], ["O", 0.5007, 0.4938, 0.9659], ["Ga", 0.6735, 0.9103, 0.819], ["Ga", 0.7327, 0.3073, 0.7205], ["O", 0.3445, 0.7035, 0.8602], ["Lu", 0.9981, 0.6589, 0.6733], ["Ga", 0.1561, 0.9751, 0.7115], ["O", 0.9546, 0.7295, 0.8432], ["O", 0.4729, 0.1752, 0.7802], ["O", 0.2749, 0.5666, 0.7365]]}, "structure_after_r2scan": {"lattice_angstrom": [[9.228, 5.328, 0.0], [-9.228, 5.328, 0.0], [0.0, 0.0, 45.295]], "sites_fractional": [["Si", 0.9962, 0.4971, 0.6044], ["Si", 0.1668, 0.8315, 0.6064], ["Si", 0.0013, 0.0012, 0.6035], ["Si", 0.1654, 0.3344, 0.6053], ["Si", 0.333, 0.6681, 0.6076], ["Si", 0.3324, 0.1685, 0.6042], ["Si", 0.5002, 0.5019, 0.6055], ["Si", 0.6635, 0.8346, 0.6049], ["Si", 0.4983, 0.9993, 0.605], ["Si", 0.6621, 0.3341, 0.6044], ["Si", 0.8348, 0.6677, 0.6052], ["Si", 0.8306, 0.1666, 0.6043], ["C", 0.1654, 0.665, 0.5922], ["C", 0.332, 0.9999, 0.5921], ["C", 0.1665, 0.1683, 0.5905], ["C", 0.3324, 0.5019, 0.5922], ["C", 0.4975, 0.8332, 0.5913], ["C", 0.498, 0.3343, 0.5909], ["C", 0.6678, 0.6691, 0.5917], ["C", 0.8324, 0.0004, 0.5913], ["C", 0.6639, 0.1667, 0.5911], ["C", 0.8308, 0.4997, 0.591], ["C", 0.0018, 0.8339, 0.5913], ["C", 0.9983, 0.3323, 0.5911], ["Si", 0.1667, 0.6662, 0.5501], ["Si", 0.3329, 0.9996, 0.5498], ["Si", 0.1669, 0.1672, 0.5492], ["Si", 0.333, 0.5008, 0.5502], ["Si", 0.4992, 0.8328, 0.5497], ["Si", 0.4996, 0.3336, 0.5494], ["Si", 0.6669, 0.6672, 0.5498], ["Si", 0.833, 1.0, 0.5494], ["Si", 0.6659, 0.1664, 0.5494], ["Si", 0.8327, 0.5, 0.5494], ["Si", 0.0006, 0.8332, 0.5496], ["Si", 0.9998, 0.3331, 0.5495], ["C", 0.1667, 0.5, 0.5357], ["C", 0.3333, 0.8333, 0.5357], ["C", 0.1667, 1.0, 0.5357], ["C", 0.3333, 0.3333, 0.5357], ["C", 0.5, 0.6667, 0.5357], ["C", 0.5, 0.1667, 0.5357], ["C", 0.6667, 0.5, 0.5357], ["C", 0.8333, 0.8333, 0.5357], ["C", 0.6667, 1.0, 0.5357], ["C", 0.8333, 0.3333, 0.5357], ["C", 0.0, 0.6667, 0.5357], ["C", 0.0, 0.1667, 0.5357], ["Si", 0.1667, 0.5, 0.4938], ["Si", 0.3333, 0.8333, 0.4938], ["Si", 0.1667, 1.0, 0.4938], ["Si", 0.3333, 0.3333, 0.4938], ["Si", 0.5, 0.6667, 0.4938], ["Si", 0.5, 0.1667, 0.4938], ["Si", 0.6667, 0.5, 0.4938], ["Si", 0.8333, 0.8333, 0.4938], ["Si", 0.6667, 1.0, 0.4938], ["Si", 0.8333, 0.3333, 0.4938], ["Si", 0.0, 0.6667, 0.4938], ["Si", 0.0, 0.1667, 0.4938], ["C", 0.1667, 0.6667, 0.4799], ["C", 0.3333, 0.0, 0.4799], ["C", 0.1667, 0.1667, 0.4799], ["C", 0.3333, 0.5, 0.4799], ["C", 0.5, 0.8333, 0.4799], ["C", 0.5, 0.3333, 0.4799], ["C", 0.6667, 0.6667, 0.4799], ["C", 0.8333, 0.0, 0.4799], ["C", 0.6667, 0.1667, 0.4799], ["C", 0.8333, 0.5, 0.4799], ["C", 0.0, 0.8333, 0.4799], ["C", 0.0, 0.3333, 0.4799], ["Si", 0.1667, 0.6667, 0.4382], ["Si", 0.3333, 0.0, 0.4382], ["Si", 0.1667, 0.1667, 0.4382], ["Si", 0.3333, 0.5, 0.4382], ["Si", 0.5, 0.8333, 0.4382], ["Si", 0.5, 0.3333, 0.4382], ["Si", 0.6667, 0.6667, 0.4382], ["Si", 0.8333, 0.0, 0.4382], ["Si", 0.6667, 0.1667, 0.4382], ["Si", 0.8333, 0.5, 0.4382], ["Si", 0.0, 0.8333, 0.4382], ["Si", 0.0, 0.3333, 0.4382], ["C", 1.0, 0.5, 0.4245], ["C", 0.1667, 0.8333, 0.4245], ["C", 0.0, 0.0, 0.4245], ["C", 0.1667, 0.3333, 0.4245], ["C", 0.3333, 0.6667, 0.4245], ["C", 0.3333, 0.1667, 0.4245], ["C", 0.5, 0.5, 0.4245], ["C", 0.6667, 0.8333, 0.4245], ["C", 0.5, 1.0, 0.4245], ["C", 0.6667, 0.3333, 0.4245], ["C", 0.8333, 0.6667, 0.4245], ["C", 0.8333, 0.1667, 0.4245], ["Si", 1.0, 0.5, 0.3827], ["Si", 0.1667, 0.8333, 0.3827], ["Si", 0.0, 0.0, 0.3827], ["Si", 0.1667, 0.3333, 0.3827], ["Si", 0.3333, 0.6667, 0.3827], ["Si", 0.3333, 0.1667, 0.3827], ["Si", 0.5, 0.5, 0.3827], ["Si", 0.6667, 0.8333, 0.3827], ["Si", 0.5, 1.0, 0.3827], ["Si", 0.6667, 0.3333, 0.3827], ["Si", 0.8333, 0.6667, 0.3827], ["Si", 0.8333, 0.1667, 0.3827], ["C", 0.1667, 0.6667, 0.3687], ["C", 0.3333, 0.0, 0.3687], ["C", 0.1667, 0.1667, 0.3687], ["C", 0.3333, 0.5, 0.3687], ["C", 0.5, 0.8333, 0.3687], ["C", 0.5, 0.3333, 0.3687], ["C", 0.6667, 0.6667, 0.3687], ["C", 0.8333, 0.0, 0.3687], ["C", 0.6667, 0.1667, 0.3687], ["C", 0.8333, 0.5, 0.3687], ["C", 0.0, 0.8333, 0.3687], ["C", 0.0, 0.3333, 0.3687], ["H", 0.1667, 0.6667, 0.3451], ["H", 0.3333, 0.0, 0.3451], ["H", 0.1667, 0.1667, 0.3451], ["H", 0.3333, 0.5, 0.3451], ["H", 0.5, 0.8333, 0.3451], ["H", 0.5, 0.3333, 0.3451], ["H", 0.6667, 0.6667, 0.3451], ["H", 0.8333, 0.0, 0.3451], ["H", 0.6667, 0.1667, 0.3451], ["H", 0.8333, 0.5, 0.3451], ["H", 0.0, 0.8333, 0.3451], ["H", 0.0, 0.3333, 0.3451], ["Si", 0.001, 0.4963, 0.9995], ["Si", 0.1645, 0.8311, 0.9996], ["Si", 0.005, 0.0019, 0.9992], ["Si", 0.1666, 0.3322, 0.0014], ["Si", 0.3336, 0.668, 0.002], ["Si", 0.3354, 0.1663, 0.0015], ["Si", 0.5023, 0.4991, 0.0017], ["Si", 0.668, 0.8284, 0.9975], ["Si", 0.4993, 0.9985, 0.9998], ["Si", 0.6678, 0.3328, 0.0002], ["Si", 0.8332, 0.6691, 0.9993], ["Si", 0.8306, 0.1636, 0.9981], ["C", 0.1649, 0.6648, 0.0141], ["C", 0.3328, 0.9979, 0.0137], ["C", 0.1696, 0.1678, 0.0146], ["C", 0.334, 0.5002, 0.0141], ["C", 0.5034, 0.8342, 0.0134], ["C", 0.5023, 0.3323, 0.0146], ["C", 0.6676, 0.666, 0.0142], ["C", 0.8337, 0.9984, 0.0119], ["C", 0.6661, 0.1653, 0.013], ["C", 0.8348, 0.5006, 0.0128], ["C", 0.0001, 0.8331, 0.0134], ["C", 0.9983, 0.3296, 0.0135], ["Si", 0.1657, 0.6662, 0.0556], ["Si", 0.333, 0.9993, 0.0555], ["Si", 0.1669, 0.1666, 0.0559], ["Si", 0.3333, 0.5, 0.0559], ["Si", 0.5014, 0.834, 0.0553], ["Si", 0.5007, 0.3331, 0.056], ["Si", 0.6673, 0.6671, 0.0555], ["Si", 0.8331, 0.9995, 0.0545], ["Si", 0.6665, 0.1661, 0.0552], ["Si", 0.8336, 0.5004, 0.0551], ["Si", 0.9999, 0.8332, 0.0552], ["Si", 0.9992, 0.3322, 0.0554], ["C", 0.1667, 0.5, 0.0694], ["C", 0.3333, 0.8333, 0.0694], ["C", 0.1667, 1.0, 0.0694], ["C", 0.3333, 0.3333, 0.0694], ["C", 0.5, 0.6667, 0.0694], ["C", 0.5, 0.1667, 0.0694], ["C", 0.6667, 0.5, 0.0694], ["C", 0.8333, 0.8333, 0.0694], ["C", 0.6667, 1.0, 0.0694], ["C", 0.8333, 0.3333, 0.0694], ["C", 0.0, 0.6667, 0.0694], ["C", 0.0, 0.1667, 0.0694], ["Si", 0.1667, 0.5, 0.1112], ["Si", 0.3333, 0.8333, 0.1112], ["Si", 0.1667, 1.0, 0.1112], ["Si", 0.3333, 0.3333, 0.1112], ["Si", 0.5, 0.6667, 0.1112], ["Si", 0.5, 0.1667, 0.1112], ["Si", 0.6667, 0.5, 0.1112], ["Si", 0.8333, 0.8333, 0.1112], ["Si", 0.6667, 1.0, 0.1112], ["Si", 0.8333, 0.3333, 0.1112], ["Si", 0.0, 0.6667, 0.1112], ["Si", 0.0, 0.1667, 0.1112], ["C", 0.1667, 0.6667, 0.1251], ["C", 0.3333, 0.0, 0.1251], ["C", 0.1667, 0.1667, 0.1251], ["C", 0.3333, 0.5, 0.1251], ["C", 0.5, 0.8333, 0.1251], ["C", 0.5, 0.3333, 0.1251], ["C", 0.6667, 0.6667, 0.1251], ["C", 0.8333, 0.0, 0.1251], ["C", 0.6667, 0.1667, 0.1251], ["C", 0.8333, 0.5, 0.1251], ["C", 0.0, 0.8333, 0.1251], ["C", 0.0, 0.3333, 0.1251], ["Si", 0.1667, 0.6667, 0.1668], ["Si", 0.3333, 0.0, 0.1668], ["Si", 0.1667, 0.1667, 0.1668], ["Si", 0.3333, 0.5, 0.1668], ["Si", 0.5, 0.8333, 0.1668], ["Si", 0.5, 0.3333, 0.1668], ["Si", 0.6667, 0.6667, 0.1668], ["Si", 0.8333, 0.0, 0.1668], ["Si", 0.6667, 0.1667, 0.1668], ["Si", 0.8333, 0.5, 0.1668], ["Si", 0.0, 0.8333, 0.1668], ["Si", 0.0, 0.3333, 0.1668], ["C", 1.0, 0.5, 0.1805], ["C", 0.1667, 0.8333, 0.1805], ["C", 0.0, 0.0, 0.1805], ["C", 0.1667, 0.3333, 0.1805], ["C", 0.3333, 0.6667, 0.1805], ["C", 0.3333, 0.1667, 0.1805], ["C", 0.5, 0.5, 0.1805], ["C", 0.6667, 0.8333, 0.1805], ["C", 0.5, 1.0, 0.1805], ["C", 0.6667, 0.3333, 0.1805], ["C", 0.8333, 0.6667, 0.1805], ["C", 0.8333, 0.1667, 0.1805], ["Si", 1.0, 0.5, 0.2224], ["Si", 0.1667, 0.8333, 0.2224], ["Si", 0.0, 0.0, 0.2224], ["Si", 0.1667, 0.3333, 0.2224], ["Si", 0.3333, 0.6667, 0.2224], ["Si", 0.3333, 0.1667, 0.2224], ["Si", 0.5, 0.5, 0.2224], ["Si", 0.6667, 0.8333, 0.2224], ["Si", 0.5, 1.0, 0.2224], ["Si", 0.6667, 0.3333, 0.2224], ["Si", 0.8333, 0.6667, 0.2224], ["Si", 0.8333, 0.1667, 0.2224], ["C", 0.1667, 0.6667, 0.2363], ["C", 0.3333, 0.0, 0.2363], ["C", 0.1667, 0.1667, 0.2363], ["C", 0.3333, 0.5, 0.2363], ["C", 0.5, 0.8333, 0.2363], ["C", 0.5, 0.3333, 0.2363], ["C", 0.6667, 0.6667, 0.2363], ["C", 0.8333, 0.0, 0.2363], ["C", 0.6667, 0.1667, 0.2363], ["C", 0.8333, 0.5, 0.2363], ["C", 0.0, 0.8333, 0.2363], ["C", 0.0, 0.3333, 0.2363], ["H", 0.1667, 0.6667, 0.2599], ["H", 0.3333, 0.0, 0.2599], ["H", 0.1667, 0.1667, 0.2599], ["H", 0.3333, 0.5, 0.2599], ["H", 0.5, 0.8333, 0.2599], ["H", 0.5, 0.3333, 0.2599], ["H", 0.6667, 0.6667, 0.2599], ["H", 0.8333, 0.0, 0.2599], ["H", 0.6667, 0.1667, 0.2599], ["H", 0.8333, 0.5, 0.2599], ["H", 0.0, 0.8333, 0.2599], ["H", 0.0, 0.3333, 0.2599], ["O", 0.5943, 0.7685, 0.746], ["O", 0.1362, 0.1147, 0.6965], ["O", 0.8163, 0.8535, 0.8062], ["Lu", 0.4381, 0.5824, 0.77], ["Ga", 0.1429, 0.8755, 0.8339], ["Lu", 0.12, 0.3329, 0.8349], ["O", 0.8554, 0.3621, 0.755], ["O", 0.5676, 0.487, 0.7814], ["Ga", 0.8126, 0.3245, 0.6598], ["O", 0.9775, 0.4822, 0.6406], ["O", 0.0028, 0.6422, 0.8968], ["O", 0.5277, 0.6646, 0.9084], ["Ga", 0.5075, 0.8025, 0.8865], ["Ga", 0.9701, 0.7885, 0.8834], ["O", 0.6693, 0.4852, 0.8525], ["O", 0.3323, 0.6746, 0.9657], ["O", 0.1021, 0.6134, 0.7649], ["Lu", 0.7412, 0.6211, 0.8131], ["O", 0.8347, 0.338, 0.9075], ["O", 0.3437, 0.178, 0.9647], ["O", 0.6623, 0.5181, 0.9183], ["O", 0.6651, 0.9899, 0.9011], ["O", 0.5076, 0.5062, 0.6408], ["O", 0.6636, 0.81, 0.9617], ["Ga", 0.2362, 0.6986, 0.7349], ["O", 0.9046, 0.9701, 0.7443], ["O", 0.5213, 0.2307, 0.9083], ["Ga", 0.3247, 0.6954, 0.8198], ["Ga", 0.5502, 0.9051, 0.7323], ["Ga", 0.8745, 0.0974, 0.7238], ["O", 0.6566, 0.3312, 0.641], ["O", 0.0098, 0.0074, 0.64], ["O", 0.6627, 0.1774, 0.6859], ["Lu", 0.6439, 0.1442, 0.928], ["O", 0.1689, 0.3311, 0.9644], ["O", 0.82, 0.1697, 0.9618], ["Ga", 0.6555, 0.0063, 0.6663], ["Ga", 0.1638, 0.1716, 0.6575], ["Ga", 0.1324, 0.131, 0.8773], ["O", 0.2754, 0.2924, 0.8586], ["O", 0.6634, 0.332, 0.9629], ["O", 0.0312, 0.018, 0.964], ["Ga", 0.3248, 0.8286, 0.9469], ["Lu", 0.6944, 0.2076, 0.7876], ["Ga", 0.183, 0.172, 0.9449], ["O", 0.3388, 0.7974, 0.9083], ["O", 0.845, 0.831, 0.9025], ["O", 0.1724, 0.972, 0.7512], ["O", 0.8288, 0.6713, 0.9629], ["O", 0.0663, 0.4832, 0.8545], ["O", 0.3803, 0.8699, 0.7525], ["O", 0.9723, 0.8071, 0.7006], ["O", 0.3336, 0.0179, 0.6905], ["Lu", 0.8338, 0.8397, 0.6678], ["Lu", 0.8624, 0.4689, 0.8595], ["O", 0.8241, 0.438, 0.8096], ["O", 0.8018, 0.0056, 0.6894], ["Ga", 0.9138, 0.5396, 0.7741], ["O", 0.1839, 0.0155, 0.8075], ["O", 0.6921, 0.0679, 0.8166], ["O", 0.7044, 0.0957, 0.7417], ["O", 0.8525, 0.6786, 0.6413], ["Lu", 0.0112, 0.02, 0.7849], ["Lu", 0.3539, 0.529, 0.9363], ["O", 0.8153, 0.1663, 0.641], ["Ga", 0.3029, 0.9711, 0.7783], ["Lu", 0.0903, 0.4, 0.7636], ["Lu", 0.7807, 0.7472, 0.7349], ["Ga", 0.3374, 0.8595, 0.6693], ["O", 0.0247, 0.2238, 0.7945], ["O", 0.8581, 0.6702, 0.7706], ["O", 0.499, 0.8596, 0.692], ["O", 0.6682, 0.6761, 0.6943], ["Lu", 0.4833, 0.2455, 0.6778], ["Lu", 0.4608, 0.6024, 0.6751], ["Lu", 0.9954, 0.3058, 0.9312], ["O", 0.3266, 0.1744, 0.6408], ["O", 0.2668, 0.831, 0.8128], ["O", 0.0637, 0.1536, 0.913], ["Ga", 0.507, 0.3385, 0.9422], ["O", 0.0412, 0.2752, 0.7243], ["O", 0.4903, 0.9927, 0.9627], ["O", 0.3422, 0.681, 0.6441], ["O", 0.3704, 0.3772, 0.691], ["O", 0.1693, 0.8262, 0.9634], ["O", 0.1393, 0.9574, 0.8722], ["O", 0.171, 0.4872, 0.9112], ["O", 0.1585, 0.3238, 0.6414], ["Ga", 0.4742, 0.3111, 0.7603], ["O", 0.1932, 0.7254, 0.6976], ["O", 0.3049, 0.3192, 0.755], ["O", 0.6632, 0.8455, 0.6415], ["O", 0.4966, 0.9946, 0.642], ["O", 0.1721, 0.8204, 0.6429], ["Ga", 0.6986, 0.7055, 0.9329], ["O", 0.5722, 0.3128, 0.726], ["Lu", 0.8594, 0.5231, 0.9352], ["Ga", 0.8073, 0.9677, 0.8811], ["Ga", 0.1819, 0.6223, 0.8855], ["O", 0.9623, 0.103, 0.8586], ["O", 0.2452, 0.5091, 0.8027], ["Ga", 0.2244, 0.293, 0.7176], ["Lu", 0.4934, 0.3857, 0.8819], ["O", 0.5027, 0.743, 0.8045], ["O", 0.8629, 0.4403, 0.6943], ["O", 0.3454, 0.3307, 0.9207], ["O", 0.9957, 0.4818, 0.9633], ["O", 0.6562, 0.8316, 0.8577], ["O", 0.5005, 0.491, 0.9656], ["Ga", 0.6752, 0.8932, 0.8187], ["Ga", 0.7358, 0.2933, 0.7206], ["O", 0.3453, 0.6975, 0.8602], ["Lu", 0.9972, 0.6473, 0.6726], ["Ga", 0.1604, 0.9591, 0.7108], ["O", 0.9565, 0.716, 0.8434], ["O", 0.4742, 0.1568, 0.7806], ["O", 0.2833, 0.552, 0.7357]]}, "definitions": "The barrier for holes is the channel's valence edge less the insulator's, and that for electrons is the insulator's conduction edge less the channel's. By our own rule, the glass's valence edge passes over one filled level for every 20 anions, which in oxides usually puts it 0.2 to 0.7 eV under the highest, and with nitrogen can put it further. Its conduction edge passes over up to as many empty levels that are spread over fewer than ten atoms.", "run_times": ["r²SCAN and HSE06 on the channel's crystal (8 atoms): 8 s on 16 vCPUs (Intel Xeon).", "melt, quench and vibrations of the glass with PET-MAD, 6 runs (115 atoms): 1,586 to 1,708 s each on 4 vCPUs (AMD EPYC, Intel Xeon).", "r²SCAN relaxation of the glass in the DFT code, 6 runs (115 atoms): 341 to 1,049 s each on 16 vCPUs (Intel Xeon).", "levels of the glass in the DFT code, once with HSE06 and twice with dielectric-dependent PBE0, 6 runs (115 atoms): 651 to 1,281 s each on 16 vCPUs (Intel Xeon).", "melt and quench of the insulator on the channel with PET-MAD, 10 runs (285 atoms): 728 to 1,676 s each on 16 vCPUs (AMD EPYC, Intel Xeon).", "r²SCAN relaxation of the stack in the DFT code, 10 runs (381 atoms): 230 to 863 s each on 16 vCPUs (Intel Xeon)."]}